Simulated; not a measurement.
{"formula": "InF3", "space_group": "Pnma", "property": "band gap under pressure", "method": {"name": "r²SCAN, from cells of slightly less and more volume with the shape and atoms relaxed, at 0 K", "program": "dft", "known_error": "In our tests of r²SCAN on nine mostly stiff crystals without moments, the gap's dE/d ln V was on average 1.0 eV from the measured one and its dE/dP 7 meV per GPa, though a soft crystal's error per GPa can be many times that."}, "notes": ["The remaining notes are on the crystal's structure and ground state.", "The gap of a halide in r²SCAN is typically 25 to 35% too narrow, by our tests."], "caution": "Some of these results are doubtful; see the notes after them.", "structure": {"cell": {"a": 5.738, "b": 7.929, "c": 5.443}, "sites": [["In", "4a", 0, 0, 0], ["F", "4c", 0.025, 0.25, 0.1111], ["F", "8d", 0.1962, 0.0551, 0.69]], "relaxed_in": "r²SCAN", "starting_structure": "a calculated one from the Alexandria database"}, "values": {"gap_slope_with_pressure_meV_per_GPa": 52.7, "gap_slope_with_log_volume_eV": -0.92, "least_direct_gap_slope_with_log_volume_eV": -1.21, "hydrostatic_bulk_modulus_GPa": 17.4}, "ground_state": {"method": "r²SCAN", "program": "dft", "energy_above_hull_meV_per_atom": 0, "band_gap_eV": 5.14, "magnetic_order": "none"}, "notes_on_the_results": {"notes": ["With 2% less and more volume (steps of 0.02 in ln V), and the shape and atoms relaxed, the pressure changes by +0.36 and −0.33 GPa, which is a bulk modulus of 17.4 GPa. Each 1% of volume changes a by 0.13%, b by 0.29% and c by 0.58%.", "The r²SCAN gap changes by +16 meV when squeezed and by −21 meV when stretched, so dE/d ln V is −0.92 eV and dE/dP is 52.7 meV per GPa.", "The least direct gap changes by +22 meV when squeezed and by −26 meV when stretched, so its dE/d ln V is −1.21 eV and its dE/dP is 69.7 meV per GPa.", "A slope of under 1 eV in the volume is within the method's error, so even its sign is unsure."]}, "run_times": {"this_property": ["r²SCAN relaxation in a fixed cell, 8 runs (16 atoms, 150 k-points): from 7 s (1 step) to 15 s (4 steps) on 16 vCPUs (AMD EPYC), summing to 87 s.", "r²SCAN single point with band energies, 3 runs (16 atoms, 36 k-points, bands at 45 k-points): 15 s each on 4 vCPUs (AMD EPYC), summing to 45 s.", "Together these used 26 vCPU-minutes."]}}